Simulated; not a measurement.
{"material": "Si₀.₄₃₇₅Ge₀.₅₃₁₂₅Sn₀.₀₃₁₂₅/Si₀.₆₈₇₅Ge₀.₂₁₈₇₅Sn₀.₀₉₃₇₅ on Si₀.₅Ge₀.₅(001)", "family": "junctions of silicon, germanium and tin", "design": {"substrate": "Si0.5Ge0.5", "face": "001", "first": "Si0.4375Ge0.53125Sn0.03125", "second": "Si0.6875Ge0.21875Sn0.09375"}, "junction": "Si₀.₄₃₇₅Ge₀.₅₃₁₂₅Sn₀.₀₃₁₂₅/Si₀.₆₈₇₅Ge₀.₂₁₈₇₅Sn₀.₀₉₃₇₅ on Si₀.₅Ge₀.₅(001)", "substrate": "Si0.5Ge0.5", "face": "001", "method": "VASP. Each layer is strained to the substrate's lattice and relaxed in r²SCAN+rVV10. Its band edges are HSE06's, plus the shift that spin–orbit coupling gives the valence edge in r²SCAN. A superlattice of the two, relaxed in r²SCAN, lines them up. An alloy's conduction edge is the centre of its lowest unfolded valley. Its valence edge comes from the centre of its cell's three top levels, split again by the standard three-band formula, with its parents' calculated splitting under this strain and the cell's own strength of spin–orbit coupling.", "check_against_measurements": {"summary": "Against 19 measured junctions on (001), the barrier for holes missed by 0.10 eV on average, which passed narrowly. Most were measured by only one laboratory each, 17 have pure silicon as one side, and only three differ in tin, by up to 10%. The four barriers for electrons all join silicon to alloys with at most 35% germanium, so those in germanium-rich or tin alloys are unchecked, as are junctions of germanium with its tin alloys, the (110) face and the gaps.", "properties": {"barrier for holes": {"bar": "met", "least_change_taken_as_resolved": "0.2 eV"}, "barrier for electrons": {"bar": "missed, with only four measured junctions against the six needed, though those were 0.05 eV off on average", "least_change_taken_as_resolved": "0.2 eV"}}}, "limits": "The atoms are at rest and the interfaces abrupt. Each layer is taken as coherent and uniform, whether or not it could be grown so. This method's gaps are mostly too small, by up to about 0.3 eV in cubic III–V compounds, 0.5 in cubic II–VI ones and 0.9 in ZnO, so it can close a narrow gap that is really open. Against the centre of the top levels in cells of 256 atoms, in r²SCAN without spin–orbit coupling, an alloy's valence edge was mostly within 0.04 eV, but up to 0.12 too low in alloys of very unlike anions, whose highest, partly localised level lay up to 0.18 above it. The small cell also mixes the valleys, so the conduction edge can lie 0.3 eV above the cell's lowest level, and is then uncertain by about 0.1.", "definition": "A barrier is the step in energy that a carrier meets in passing from the first layer into the second, as the mean of the superlattice's two interfaces. For electrons it is the second layer's conduction edge less the first's, and for holes the first layer's valence edge less the second's.", "barriers_eV": {"HSE06": {"electrons": -0.139, "holes": 0.083}, "HSE06 with spin–orbit coupling": {"electrons": -0.139, "holes": 0.085}}, "alignment_as_calculated": "of type II, with electrons in the second layer and holes in the first, whose edges lie 0.75 eV apart, though its smaller barrier is near enough to zero for the method's error to change the type", "first_layer": {"material": "Si0.4375Ge0.53125Sn0.03125", "cell": "one special quasirandom structure of 32 atoms", "unstrained_a_by_Vegards_law_A": 5.582, "mean_strain_in_plane_percent": -0.73, "strain_along_growth_axis_percent": 0.32, "mean_tensile_stress_in_plane_GPa": -1.0, "mean_bond_lengths_A": {"Ge–Ge": 2.436, "Ge–Sn": 2.562, "Si–Ge": 2.396, "Si–Si": 2.357, "Si–Sn": 2.519}, "band_gap_eV": {"HSE06": 0.958, "HSE06 with spin–orbit coupling": 0.888}, "HSE06_valleys_above_conduction_edge_eV": {"Δ": [0.0, 0.0, 0.06], "X": [0.11, 0.13, 0.15], "L": [0.38, 0.36, 0.36, 0.37], "Γ": [1.24]}, "splitting_of_top_two_valence_bands_from_its_parents_under_this_strain_eV": 0.058, "small_cells_own_highest_level_above_the_valence_edge_eV": 0.001, "structure_before_relaxing": {"cell_A": [[7.836, 0.0, 0.0], [0.0, 7.836, 0.0], [0.0, 0.0, 11.242]], "symbols": ["Ge", "Ge", "Ge", "Ge", "Ge", "Si", "Ge", "Ge", "Si", "Ge", "Ge", "Si", "Si", "Si", "Si", "Ge", "Ge", "Ge", "Ge", "Si", "Ge", "Si", "Si", "Ge", "Si", "Ge", "Si", "Sn", "Si", "Ge", "Si", "Si"], "positions_A": [[0.0, 0.0, 0.703], [1.959, 0.0, 2.108], [1.959, 1.959, 3.513], [0.0, 1.959, 4.918], [0.0, 0.0, 6.323], [1.959, 0.0, 7.729], [1.959, 1.959, 9.134], [0.0, 1.959, 10.539], [0.0, 3.918, 0.703], [1.959, 3.918, 2.108], [1.959, 5.877, 3.513], [0.0, 5.877, 4.918], [0.0, 3.918, 6.323], [1.959, 3.918, 7.729], [1.959, 5.877, 9.134], [0.0, 5.877, 10.539], [3.918, 0.0, 0.703], [5.877, 0.0, 2.108], [5.877, 1.959, 3.513], [3.918, 1.959, 4.918], [3.918, 0.0, 6.323], [5.877, 0.0, 7.729], [5.877, 1.959, 9.134], [3.918, 1.959, 10.539], [3.918, 3.918, 0.703], [5.877, 3.918, 2.108], [5.877, 5.877, 3.513], [3.918, 5.877, 4.918], [3.918, 3.918, 6.323], [5.877, 3.918, 7.729], [5.877, 5.877, 9.134], [3.918, 5.877, 10.539]]}, "structure_after_relaxing": {"cell_A": [[7.836, 0.0, 0.0], [0.0, 7.836, 0.0], [0.0, 0.0, 11.2]], "symbols": ["Ge", "Ge", "Ge", "Ge", "Ge", "Si", "Ge", "Ge", "Si", "Ge", "Ge", "Si", "Si", "Si", "Si", "Ge", "Ge", "Ge", "Ge", "Si", "Ge", "Si", "Si", "Ge", "Si", "Ge", "Si", "Sn", "Si", "Ge", "Si", "Si"], "positions_A": [[-0.003, 0.016, 0.666], [1.95, 0.015, 2.084], [1.99, 1.973, 3.527], [0.004, 1.984, 4.946], [-0.007, -0.04, 6.337], [1.948, -0.019, 7.743], [1.935, 1.971, 9.073], [-0.03, 1.989, 10.481], [-0.006, 3.909, 0.66], [1.951, 3.905, 2.025], [1.845, 5.865, 3.448], [-0.025, 5.849, 4.909], [0.016, 3.952, 6.314], [1.946, 3.934, 7.692], [1.988, 5.862, 9.074], [0.004, 5.853, 10.456], [3.925, -0.039, 0.667], [5.892, -0.015, 2.113], [5.848, 1.977, 3.534], [3.915, 1.986, 4.956], [3.924, 0.105, 6.413], [5.888, 0.007, 7.769], [5.894, 1.947, 9.093], [3.942, 1.983, 10.481], [3.928, 3.952, 0.657], [5.89, 3.935, 2.053], [5.991, 5.861, 3.453], [3.94, 5.858, 4.914], [3.897, 3.818, 6.392], [5.889, 3.907, 7.717], [5.85, 5.885, 9.097], [3.916, 5.85, 10.455]]}}, "second_layer": {"material": "Si0.6875Ge0.21875Sn0.09375", "cell": "one special quasirandom structure of 32 atoms", "unstrained_a_by_Vegards_law_A": 5.583, "mean_strain_in_plane_percent": -0.75, "strain_along_growth_axis_percent": 0.36, "mean_tensile_stress_in_plane_GPa": -1.1, "mean_bond_lengths_A": {"Ge–Ge": 2.455, "Ge–Sn": 2.568, "Si–Ge": 2.398, "Si–Si": 2.362, "Si–Sn": 2.529}, "band_gap_eV": {"HSE06": 0.902, "HSE06 with spin–orbit coupling": 0.834}, "HSE06_valleys_above_conduction_edge_eV": {"Δ": [0.0, 0.0, 0.05], "X": [0.08, 0.1, 0.12], "L": [0.64, 0.56, 0.64, 0.65], "Γ": [1.73]}, "splitting_of_top_two_valence_bands_from_its_parents_under_this_strain_eV": 0.057, "small_cells_own_highest_level_above_the_valence_edge_eV": 0.025, "structure_before_relaxing": {"cell_A": [[7.836, 0.0, 0.0], [0.0, 7.836, 0.0], [0.0, 0.0, 11.246]], "symbols": ["Si", "Si", "Ge", "Si", "Si", "Si", "Si", "Si", "Si", "Si", "Si", "Si", "Sn", "Si", "Si", "Si", "Si", "Ge", "Si", "Ge", "Si", "Ge", "Si", "Si", "Si", "Ge", "Sn", "Si", "Ge", "Ge", "Si", "Sn"], "positions_A": [[0.0, 0.0, 0.703], [1.959, 0.0, 2.109], [1.959, 1.959, 3.514], [0.0, 1.959, 4.92], [0.0, 0.0, 6.326], [1.959, 0.0, 7.731], [1.959, 1.959, 9.137], [0.0, 1.959, 10.543], [0.0, 3.918, 0.703], [1.959, 3.918, 2.109], [1.959, 5.877, 3.514], [0.0, 5.877, 4.92], [0.0, 3.918, 6.326], [1.959, 3.918, 7.731], [1.959, 5.877, 9.137], [0.0, 5.877, 10.543], [3.918, 0.0, 0.703], [5.877, 0.0, 2.109], [5.877, 1.959, 3.514], [3.918, 1.959, 4.92], [3.918, 0.0, 6.326], [5.877, 0.0, 7.731], [5.877, 1.959, 9.137], [3.918, 1.959, 10.543], [3.918, 3.918, 0.703], [5.877, 3.918, 2.109], [5.877, 5.877, 3.514], [3.918, 5.877, 4.92], [3.918, 3.918, 6.326], [5.877, 3.918, 7.731], [5.877, 5.877, 9.137], [3.918, 5.877, 10.543]]}, "structure_after_relaxing": {"cell_A": [[7.836, 0.0, 0.0], [0.0, 7.836, 0.0], [0.0, 0.0, 11.206]], "symbols": ["Si", "Si", "Ge", "Si", "Si", "Si", "Si", "Si", "Si", "Si", "Si", "Si", "Sn", "Si", "Si", "Si", "Si", "Ge", "Si", "Ge", "Si", "Ge", "Si", "Si", "Si", "Ge", "Sn", "Si", "Ge", "Ge", "Si", "Sn"], "positions_A": [[0.048, 0.011, 0.642], [1.956, -0.005, 2.071], [1.925, 1.936, 3.462], [-0.018, 1.839, 4.817], [0.047, 0.039, 6.291], [1.938, 0.041, 7.707], [1.97, 1.94, 9.133], [0.033, 1.955, 10.488], [0.047, 3.905, 0.647], [1.941, 3.923, 2.103], [1.98, 5.902, 3.462], [0.136, 6.002, 4.897], [0.035, 3.885, 6.281], [2.013, 3.888, 7.831], [1.858, 5.902, 9.033], [0.016, 5.88, 10.497], [3.875, 0.131, 0.748], [5.89, 0.119, 1.986], [5.901, 1.927, 3.502], [3.924, 1.93, 4.904], [3.872, -0.009, 6.344], [5.899, 0.012, 7.686], [5.866, 1.937, 9.18], [3.885, 1.942, 10.511], [3.879, 3.787, 0.754], [5.906, 3.791, 2.03], [5.857, 5.898, 3.514], [3.786, 5.902, 4.988], [3.867, 3.927, 6.355], [5.815, 3.907, 7.811], [5.981, 5.901, 9.089], [3.907, 5.893, 10.531]]}}, "superlattice_before_relaxing": {"cell_A": [[7.836, 0.0, 0.0], [0.0, 7.836, 0.0], [0.0, 0.0, 33.609]], "symbols": ["Ge", "Ge", "Ge", "Ge", "Ge", "Si", "Ge", "Ge", "Si", "Ge", "Ge", "Si", "Si", "Si", "Si", "Ge", "Ge", "Ge", "Ge", "Si", "Ge", "Si", "Si", "Ge", "Si", "Ge", "Si", "Sn", "Si", "Ge", "Si", "Si", "Ge", "Ge", "Ge", "Ge", "Si", "Ge", "Ge", "Si", "Ge", "Ge", "Ge", "Si", "Si", "Ge", "Si", "Sn", "Si", "Si", "Ge", "Si", "Si", "Si", "Si", "Si", "Si", "Si", "Si", "Si", "Sn", "Si", "Si", "Si", "Si", "Ge", "Si", "Ge", "Si", "Ge", "Si", "Si", "Si", "Ge", "Sn", "Si", "Ge", "Ge", "Si", "Sn", "Si", "Si", "Ge", "Si", "Si", "Si", "Si", "Si", "Si", "Ge", "Si", "Ge", "Si", "Ge", "Sn", "Si"], "positions_A": [[7.833, 0.016, 0.666], [1.95, 0.015, 2.084], [1.99, 1.973, 3.527], [0.004, 1.984, 4.946], [7.829, 7.796, 6.337], [1.948, 7.817, 7.743], [1.935, 1.971, 9.073], [7.806, 1.989, 10.481], [7.83, 3.909, 0.66], [1.951, 3.905, 2.025], [1.845, 5.865, 3.448], [7.811, 5.849, 4.909], [0.016, 3.952, 6.314], [1.946, 3.934, 7.692], [1.988, 5.862, 9.074], [0.004, 5.853, 10.456], [3.925, 7.798, 0.667], [5.892, 7.821, 2.113], [5.848, 1.977, 3.534], [3.915, 1.986, 4.956], [3.924, 0.105, 6.413], [5.888, 0.007, 7.769], [5.894, 1.947, 9.093], [3.942, 1.983, 10.481], [3.928, 3.952, 0.657], [5.89, 3.935, 2.053], [5.991, 5.861, 3.453], [3.94, 5.858, 4.914], [3.897, 3.818, 6.392], [5.889, 3.907, 7.717], [5.85, 5.885, 9.097], [3.916, 5.85, 10.455], [7.833, 0.016, 11.865], [1.95, 0.015, 13.283], [1.99, 1.973, 14.727], [0.004, 1.984, 16.146], [7.83, 3.909, 11.86], [1.951, 3.905, 13.225], [1.845, 5.865, 14.648], [7.811, 5.849, 16.109], [3.925, 7.798, 11.867], [5.892, 7.821, 13.313], [5.848, 1.977, 14.734], [3.915, 1.986, 16.156], [3.928, 3.952, 11.857], [5.89, 3.935, 13.253], [5.991, 5.861, 14.653], [3.94, 5.858, 16.114], [0.048, 0.011, 17.442], [1.956, 7.831, 18.871], [1.925, 1.936, 20.262], [7.818, 1.839, 21.617], [0.047, 0.039, 23.09], [1.938, 0.041, 24.507], [1.97, 1.94, 25.933], [0.033, 1.955, 27.288], [0.047, 3.905, 17.447], [1.941, 3.923, 18.903], [1.98, 5.902, 20.262], [0.136, 6.002, 21.696], [0.035, 3.885, 23.081], [2.013, 3.888, 24.631], [1.858, 5.902, 25.833], [0.016, 5.88, 27.296], [3.875, 0.131, 17.548], [5.89, 0.119, 18.786], [5.901, 1.927, 20.301], [3.924, 1.93, 21.703], [3.872, 7.827, 23.143], [5.899, 0.012, 24.486], [5.866, 1.937, 25.98], [3.885, 1.942, 27.311], [3.879, 3.787, 17.554], [5.906, 3.791, 18.83], [5.857, 5.898, 20.314], [3.786, 5.902, 21.788], [3.867, 3.927, 23.155], [5.815, 3.907, 24.61], [5.981, 5.901, 25.888], [3.907, 5.893, 27.331], [0.048, 0.011, 28.648], [1.956, 7.831, 30.077], [1.925, 1.936, 31.468], [7.818, 1.839, 32.823], [0.047, 3.905, 28.653], [1.941, 3.923, 30.109], [1.98, 5.902, 31.468], [0.136, 6.002, 32.902], [3.875, 0.131, 28.754], [5.89, 0.119, 29.992], [5.901, 1.927, 31.507], [3.924, 1.93, 32.909], [3.879, 3.787, 28.76], [5.906, 3.791, 30.036], [5.857, 5.898, 31.52], [3.786, 5.902, 32.994]]}, "superlattice_after_relaxing": {"cell_A": [[7.836, 0.0, 0.0], [0.0, 7.836, 0.0], [0.0, 0.0, 33.609]], "symbols": ["Ge", "Ge", "Ge", "Ge", "Ge", "Si", "Ge", "Ge", "Si", "Ge", "Ge", "Si", "Si", "Si", "Si", "Ge", "Ge", "Ge", "Ge", "Si", "Ge", "Si", "Si", "Ge", "Si", "Ge", "Si", "Sn", "Si", "Ge", "Si", "Si", "Ge", "Ge", "Ge", "Ge", "Si", "Ge", "Ge", "Si", "Ge", "Ge", "Ge", "Si", "Si", "Ge", "Si", "Sn", "Si", "Si", "Ge", "Si", "Si", "Si", "Si", "Si", "Si", "Si", "Si", "Si", "Sn", "Si", "Si", "Si", "Si", "Ge", "Si", "Ge", "Si", "Ge", "Si", "Si", "Si", "Ge", "Sn", "Si", "Ge", "Ge", "Si", "Sn", "Si", "Si", "Ge", "Si", "Si", "Si", "Si", "Si", "Si", "Ge", "Si", "Ge", "Si", "Ge", "Sn", "Si"], "positions_A": [[7.856, 0.041, 0.631], [1.938, 0.049, 2.103], [1.984, 1.97, 3.574], [-0.012, 1.983, 4.958], [7.824, 7.791, 6.335], [1.952, 7.816, 7.731], [1.939, 1.971, 9.063], [7.806, 1.986, 10.472], [7.86, 3.889, 0.641], [1.943, 3.868, 2.056], [1.836, 5.867, 3.43], [7.809, 5.849, 4.899], [0.012, 3.956, 6.311], [1.949, 3.935, 7.679], [1.991, 5.862, 9.063], [0.001, 5.853, 10.438], [3.899, 7.821, 0.677], [5.901, 7.819, 2.081], [5.853, 1.977, 3.51], [3.93, 1.985, 4.956], [3.93, 0.099, 6.402], [5.886, 0.003, 7.764], [5.894, 1.946, 9.084], [3.946, 1.983, 10.475], [3.896, 3.934, 0.674], [5.896, 3.939, 2.022], [5.997, 5.862, 3.43], [3.941, 5.858, 4.889], [3.903, 3.823, 6.38], [5.888, 3.911, 7.712], [5.849, 5.886, 9.087], [3.921, 5.849, 10.443], [7.831, 0.009, 11.857], [1.953, -0.001, 13.267], [1.99, 1.983, 14.662], [0.044, 1.971, 16.115], [7.824, 3.913, 11.841], [1.948, 3.919, 13.189], [1.85, 5.853, 14.647], [7.819, 5.862, 16.123], [3.93, 7.791, 11.857], [5.892, 7.818, 13.315], [5.852, 1.978, 14.738], [3.879, 1.987, 16.115], [3.936, 3.957, 11.846], [5.896, 3.936, 13.253], [5.997, 5.858, 14.66], [3.943, 5.848, 16.125], [0.04, -0.016, 17.469], [1.967, 7.819, 18.867], [1.927, 1.928, 20.266], [7.822, 1.831, 21.627], [0.047, 0.038, 23.103], [1.938, 0.039, 24.513], [1.972, 1.929, 25.94], [0.034, 1.948, 27.284], [0.039, 3.93, 17.508], [1.941, 3.934, 18.938], [1.988, 5.909, 20.286], [0.135, 6.007, 21.708], [0.035, 3.883, 23.091], [2.014, 3.885, 24.647], [1.861, 5.908, 25.839], [0.018, 5.889, 27.293], [3.872, 0.126, 17.508], [5.87, 0.119, 18.789], [5.897, 1.915, 20.322], [3.921, 1.926, 21.718], [3.871, 7.828, 23.158], [5.898, 0.013, 24.492], [5.862, 1.928, 25.99], [3.882, 1.922, 27.326], [3.881, 3.79, 17.601], [5.902, 3.789, 18.876], [5.848, 5.907, 20.337], [3.785, 5.904, 21.814], [3.865, 3.923, 23.171], [5.813, 3.905, 24.628], [5.978, 5.908, 25.898], [3.905, 5.916, 27.346], [0.05, 0.014, 28.655], [1.927, 7.834, 30.121], [1.907, 1.976, 31.478], [7.813, 1.998, 32.868], [0.05, 3.906, 28.622], [1.937, 3.921, 30.073], [1.95, 5.863, 31.465], [0.127, 5.849, 32.947], [3.873, 0.134, 28.814], [5.917, 0.124, 30.033], [5.927, 1.98, 31.494], [3.942, 1.991, 32.862], [3.872, 3.789, 28.732], [5.905, 3.796, 29.979], [5.879, 5.86, 31.507], [3.785, 5.848, 32.933]]}, "run_times": ["r²SCAN+rVV10 relaxation of a strained layer in VASP, 2 runs (32 atoms): 1,332 to 1,698 s each on 16 vCPUs (AMD EPYC).", "r²SCAN and HSE06 levels of a strained layer in VASP, 2 runs (32 atoms): 811 to 1,044 s each on 16 vCPUs (AMD EPYC).", "r²SCAN levels of a strained layer, without and with spin–orbit coupling, in VASP, 2 runs (32 atoms): 517 to 690 s each on 16 vCPUs (AMD EPYC).", "r²SCAN relaxation of the superlattice in VASP (96 atoms): 842 s on 60 vCPUs (Intel Xeon)."]}